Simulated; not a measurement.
{"formula": "CaAg2F8", "space_group": "I422", "property": "Seebeck coefficient against doping and temperature", "of": {"carriers": "electrons"}, "method": {"name": "Boltzmann equation at a constant relaxation time, on r²SCAN's bands with spin–orbit coupling", "program": "The DFT code and BoltzTraP2 26.3.1", "known_error": "In our only tests with gaps over 1 eV in r²SCAN, on three oxides and TiCoSb, whose gaps reach 2.2 eV, it fell short of all 14 measured coefficients, typically by a third."}, "notes": ["BoltzTraP2 interpolated the bands from 95 k-points that symmetry leaves distinct, and misses further points near the edges by about 1 meV.", "Each mass is that of one parabolic band with as many electrons and the same conductivity or Seebeck coefficient.", "The values without an axis are for grains of all orientations side by side.", "While one sign of carrier conducts, the coefficient depends on how the relaxation time changes with energy, and not on its length. The second set of values has scattering in proportion to the density of states, which in doped crystals missed measurements by more, nearly always falling short, and sometimes had the wrong sign.", "Doping only moves the Fermi level in the static crystal's bands, which is crude at 10²¹ per cm³. Phonon drag and polarons are left out, and whether the crystal can be so doped or so heated isn't calculated.", "The remaining notes are on the crystal's structure and ground state.", "In our tests on oxides and fluorides of Cu or Ag that is beyond divalent, the gap in r²SCAN was typically 45 to 65% narrower than HSE06's, which may itself be too wide."], "caution": "Some of these results are doubtful; see the notes after them.", "values": {"net_doping_per_cm3": [1e+18, 1e+19, 1e+20, 1e+21], "seebeck_coefficient_microvolt_per_K": {"300 K": [-715, -517, -321, -143], "600 K": [-797, -599, -401, -207], "900 K": [-830, -633, -435, -237]}, "seebeck_coefficient_with_scattering_by_density_of_states_microvolt_per_K": {"300 K": [-649, -451, -256, -83], "600 K": [-740, -542, -344, -153], "900 K": [-788, -590, -392, -197]}, "seebeck_coefficient_by_axis_microvolt_per_K": {"a": {"300 K": [-716, -518, -322, -145], "600 K": [-803, -604, -407, -213], "900 K": [-835, -638, -440, -242]}, "c": {"300 K": [-714, -516, -320, -142], "600 K": [-794, -596, -398, -203], "900 K": [-828, -630, -432, -234]}}, "conductivity_over_relaxation_time_1e18_per_ohm_m_s": {"300 K": [0.0092, 0.092, 0.91, 8.1], "600 K": [0.0063, 0.063, 0.62, 5.7], "900 K": [0.0045, 0.045, 0.45, 4.2]}, "conductivity_over_relaxation_time_by_axis_1e18_per_ohm_m_s": {"a": {"300 K": [0.0049, 0.049, 0.48, 4.4], "600 K": [0.0035, 0.035, 0.34, 3.2], "900 K": [0.0025, 0.025, 0.25, 2.4]}, "c": {"300 K": [0.018, 0.18, 1.8, 16], "600 K": [0.012, 0.12, 1.2, 11], "900 K": [0.0084, 0.084, 0.83, 7.8]}}, "undoped_seebeck_coefficient_microvolt_per_K": {"900 K": 7}, "undoped_seebeck_coefficient_with_scattering_by_density_of_states_microvolt_per_K": {"900 K": 85}, "undoped_seebeck_coefficient_by_axis_microvolt_per_K": {"a": {"900 K": 475}, "c": {"900 K": -781}}, "undoped_conductivity_over_relaxation_time_1e18_per_ohm_m_s": {"900 K": 0.00021}, "undoped_conductivity_over_relaxation_time_by_axis_1e18_per_ohm_m_s": {"a": {"900 K": 0.00019}, "c": {"900 K": 0.00023}}, "undoped_carriers_of_each_sign_per_cm3": {"900 K": 2.3e+16}, "fermi_level_above_the_conduction_band_bottom_eV": {"300 K": [-0.15, -0.09, -0.03, 0.05], "600 K": [-0.37, -0.25, -0.13, 0.0], "900 K": [-0.61, -0.43, -0.25, -0.07]}, "conductivity_mass_in_electron_masses": {"300 K": [3.1, 3.1, 3.1, 3.5], "600 K": [4.5, 4.5, 4.5, 4.9], "900 K": [6.3, 6.3, 6.3, 6.8]}, "seebeck_mass_in_electron_masses": {"300 K": [5.6, 5.6, 5.6, 5.7], "600 K": [5.3, 5.3, 5.2, 5.1], "900 K": [4.6, 4.6, 4.5, 4.4]}, "highest_power_factor_over_relaxation_time_1e10_W_per_m_K2_s": {"300 K": 17, "600 K": 24, "900 K": 23}, "doping_at_that_power_factor_per_cm3": {"300 K": 9e+20, "600 K": 1e+21, "900 K": 1e+21}, "seebeck_coefficient_at_that_power_factor_microvolt_per_K": {"300 K": -154, "600 K": -207, "900 K": -237}, "gap_of_these_bands_eV": 1.79}, "structure": {"cell": {"a": 5.5, "c": 10.569}, "sites": [["Ag", "4d", 0, 0.5, 0.25], ["Ca", "2a", 0, 0, 0], ["F", "16k", 0.1873, 0.3293, 0.6243]], "relaxed_in": "r²SCAN", "starting_structure": "a calculated one from the Open Quantum Materials Database"}, "ground_state": {"method": "r²SCAN", "program": "dft", "energy_above_hull_meV_per_atom": 6, "magnetic_order": "none"}, "notes_on_the_results": {"notes": ["The bands have a gap of 1.79 eV, against a gap of 1.80 eV without spin–orbit coupling.", "Within 0.3 eV of their bottom, the conduction bands have minima at the zone-boundary point k = (0.5, 0.5, 0) (2 valleys) and at Γ (one valley, 0.13 eV higher). Here k is in the reciprocal axes of the conventional cell. Valleys with a barrier of under 15 meV between them count as one.", "The undoped values hang on the gap, and the coefficient above all on the assumption that electrons and holes have the same relaxation time. At 900 K they hold only for a perfect crystal, since a real one's defects can outnumber so few carriers. At 900 K the coefficient can be tens of μV/K off, since the sums count no state over 18 kT from the Fermi level. At 300 and 600 K the gap is too wide for the sums to give them.", "The highest power factor is sought among the dopings of 10¹⁷ to 10²¹ per cm³ that give the coefficient the carriers' own sign, and leave the Fermi level within 0.5 eV of the gap. At 600 and 900 K it is still rising at one of those limits.", "The remaining notes are on the crystal's structure and ground state.", "The crystal lies 6 meV per atom above another structure of this formula, one built by analogy with a form of HgAu₂F₈, in space group P4/mcc."]}, "run_times": {"this_property": ["r²SCAN+SOC single point with band energies, 2 runs (11 atoms, 75 k-points): 12 s (bands at 30 k-points) and 34 s (bands at 105 k-points) on 16 vCPUs (Intel Xeon).", "BoltzTraP2, band interpolation and Boltzmann transport (11 atoms, 24 bands, 95 irreducible k-points): 8 s on 4 vCPUs (Intel Xeon).", "BoltzTraP2, band interpolation and search for valleys (11 atoms, 24 bands, 95 irreducible k-points): 2 s on 4 vCPUs (Intel Xeon).", "Together these used 13 vCPU-minutes."]}}